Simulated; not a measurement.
{"formula": "LiGaO2", "space_group": "Pna2_1", "property": "infrared spectrum", "method": {"name": "r²SCAN, from the harmonic vibrations at Γ and the Born charges", "program": "our DFT code", "known_error": "In our tests of r²SCAN on 200 measured infrared and Raman lines of 41 crystals, half of the frequencies were within 1.6% and nine in ten within 7%, soft ones worst, but no intensity was compared with a measurement."}, "notes": ["By symmetry, the optical modes are 12A2, seen in Raman spectra alone; and 11A1 + 11B1 + 11B2, seen in both Raman and infrared spectra.", "Only a few kinds of bond are examined in naming a mode's motion, so it may also stretch others.", "The lines are at their harmonic, transverse frequencies. Stability away from Γ wasn't calculated. Intensities are areas, averaged over directions and for a mole of the formula as it's written. A relative one has the largest as 100, and is null where symmetry forbids the line. Brackets give the direction of the field that is absorbed. Only the main shares of the kinetic energy are given.", "The remaining notes are on the crystal's structure and ground state.", "The gap in r²SCAN is typically 20 to 30% too narrow, by our tests."], "caution": "The crystal's structure or ground state is in some doubt; see the notes after the results.", "values": {"infrared_active_lines": 33, "strongest_line_cm-1": 522, "its_intensity_km_per_mol": 388, "total_intensity_km_per_mol": 2051, "highest_polar_longitudinal_frequency_cm-1": 777, "lines": [{"frequency_cm-1": 127, "symmetry": "A1 (∥ c)", "relative_intensity": 0, "raman_active": true, "kinetic_energy": "Ga 81%, O 18%"}, {"frequency_cm-1": 135, "symmetry": "A2", "relative_intensity": null, "raman_active": true, "kinetic_energy": "Ga 77%, O 21%"}, {"frequency_cm-1": 138, "symmetry": "B1 (∥ a)", "relative_intensity": 0, "raman_active": true, "kinetic_energy": "Ga 67%, O 27%"}, {"frequency_cm-1": 152, "symmetry": "A2", "relative_intensity": null, "raman_active": true, "kinetic_energy": "Ga 77%, O 20%"}, {"frequency_cm-1": 202, "symmetry": "B1 (∥ a)", "relative_intensity": 0, "raman_active": true, "kinetic_energy": "Ga 66%, O 26%"}, {"frequency_cm-1": 204, "symmetry": "B2 (∥ b)", "relative_intensity": 1, "raman_active": true, "kinetic_energy": "Ga 65%, O 29%"}, {"frequency_cm-1": 214, "symmetry": "A1 (∥ c)", "relative_intensity": 0, "raman_active": true, "kinetic_energy": "Ga 77%, O 18%"}, {"frequency_cm-1": 245, "symmetry": "A2", "relative_intensity": null, "raman_active": true, "kinetic_energy": "O 53%, Ga 41%"}, {"frequency_cm-1": 246, "symmetry": "B2 (∥ b)", "relative_intensity": 0, "raman_active": true, "kinetic_energy": "Ga 89%"}, {"frequency_cm-1": 252, "symmetry": "A1 (∥ c)", "relative_intensity": 0, "raman_active": true, "kinetic_energy": "O 76%, Li 20%"}, {"frequency_cm-1": 287, "symmetry": "A2", "relative_intensity": null, "raman_active": true, "kinetic_energy": "Ga 48%, O 45%"}, {"frequency_cm-1": 299, "symmetry": "B1 (∥ a)", "relative_intensity": 9, "raman_active": true, "kinetic_energy": "O 71%, Ga 21%"}, {"frequency_cm-1": 305, "symmetry": "A1 (∥ c)", "relative_intensity": 19, "raman_active": true, "kinetic_energy": "O 68%, Ga 21%"}, {"frequency_cm-1": 315, "symmetry": "B1 (∥ a)", "relative_intensity": 4, "raman_active": true, "kinetic_energy": "O 60%, Li 23%, Ga 17%"}, {"frequency_cm-1": 318, "symmetry": "A2", "relative_intensity": null, "raman_active": true, "kinetic_energy": "O 67%, Li 32%"}, {"frequency_cm-1": 322, "symmetry": "B2 (∥ b)", "relative_intensity": 4, "raman_active": true, "kinetic_energy": "O 87%"}, {"frequency_cm-1": 363, "symmetry": "B2 (∥ b)", "relative_intensity": 3, "raman_active": true, "kinetic_energy": "O 68%, Li 21%"}, {"frequency_cm-1": 410, "symmetry": "A1 (∥ c)", "relative_intensity": 44, "raman_active": true, "kinetic_energy": "Li 83%", "motion": "stretches Li–O"}, {"frequency_cm-1": 411, "symmetry": "A2", "relative_intensity": null, "raman_active": true, "kinetic_energy": "Li 72%, O 27%", "motion": "stretches Li–O"}, {"frequency_cm-1": 424, "symmetry": "B1 (∥ a)", "relative_intensity": 49, "raman_active": true, "kinetic_energy": "Li 70%, O 28%", "motion": "stretches Li–O"}, {"frequency_cm-1": 425, "symmetry": "A1 (∥ c)", "relative_intensity": 2, "raman_active": true, "kinetic_energy": "Li 80%, O 19%", "motion": "stretches Li–O"}, {"frequency_cm-1": 426, "symmetry": "B2 (∥ b)", "relative_intensity": 0, "raman_active": true, "kinetic_energy": "Li 91%", "motion": "stretches Li–O"}, {"frequency_cm-1": 445, "symmetry": "A2", "relative_intensity": null, "raman_active": true, "kinetic_energy": "Li 67%, O 25%"}, {"frequency_cm-1": 447, "symmetry": "B2 (∥ b)", "relative_intensity": 21, "raman_active": true, "kinetic_energy": "Li 83%", "motion": "stretches Li–O"}, {"frequency_cm-1": 456, "symmetry": "A1 (∥ c)", "relative_intensity": 0, "raman_active": true, "kinetic_energy": "Li 90%", "motion": "stretches Li–O"}, {"frequency_cm-1": 458, "symmetry": "A2", "relative_intensity": null, "raman_active": true, "kinetic_energy": "Li 73%, O 23%", "motion": "stretches Li–O"}, {"frequency_cm-1": 464, "symmetry": "B1 (∥ a)", "relative_intensity": 9, "raman_active": true, "kinetic_energy": "Li 82%, O 15%", "motion": "stretches Li–O"}, {"frequency_cm-1": 466, "symmetry": "B1 (∥ a)", "relative_intensity": 5, "raman_active": true, "kinetic_energy": "Li 79%", "motion": "stretches Li–O"}, {"frequency_cm-1": 475, "symmetry": "B2 (∥ b)", "relative_intensity": 2, "raman_active": true, "kinetic_energy": "Li 78%", "motion": "stretches Li–O"}, {"frequency_cm-1": 496, "symmetry": "A2", "relative_intensity": null, "raman_active": true, "kinetic_energy": "O 61%, Li 30%", "motion": "stretches Li–O and Ga–O"}, {"frequency_cm-1": 500, "symmetry": "A1 (∥ c)", "relative_intensity": 62, "raman_active": true, "kinetic_energy": "O 79%, Ga 16%", "motion": "stretches Ga–O"}, {"frequency_cm-1": 507, "symmetry": "B1 (∥ a)", "relative_intensity": 29, "raman_active": true, "kinetic_energy": "O 74%", "motion": "stretches Ga–O and Li–O"}, {"frequency_cm-1": 508, "symmetry": "A1 (∥ c)", "relative_intensity": 9, "raman_active": true, "kinetic_energy": "O 93%", "motion": "stretches Ga–O"}, {"frequency_cm-1": 522, "symmetry": "B2 (∥ b)", "relative_intensity": 100, "raman_active": true, "kinetic_energy": "O 76%, Ga 19%", "motion": "stretches Ga–O"}, {"frequency_cm-1": 541, "symmetry": "B2 (∥ b)", "relative_intensity": 2, "raman_active": true, "kinetic_energy": "O 83%", "motion": "stretches Ga–O"}, {"frequency_cm-1": 561, "symmetry": "A2", "relative_intensity": null, "raman_active": true, "kinetic_energy": "O 76%, Ga 20%", "motion": "stretches Ga–O"}, {"frequency_cm-1": 568, "symmetry": "B1 (∥ a)", "relative_intensity": 0, "raman_active": true, "kinetic_energy": "O 81%, Ga 15%", "motion": "stretches Ga–O"}, {"frequency_cm-1": 639, "symmetry": "A1 (∥ c)", "relative_intensity": 4, "raman_active": true, "kinetic_energy": "O 88%", "motion": "stretches Ga–O"}, {"frequency_cm-1": 649, "symmetry": "A2", "relative_intensity": null, "raman_active": true, "kinetic_energy": "O 90%", "motion": "stretches Ga–O"}, {"frequency_cm-1": 650, "symmetry": "A1 (∥ c)", "relative_intensity": 41, "raman_active": true, "kinetic_energy": "O 91%", "motion": "stretches Ga–O"}, {"frequency_cm-1": 651, "symmetry": "B1 (∥ a)", "relative_intensity": 64, "raman_active": true, "kinetic_energy": "O 89%", "motion": "stretches Ga–O"}, {"frequency_cm-1": 653, "symmetry": "B2 (∥ b)", "relative_intensity": 33, "raman_active": true, "kinetic_energy": "O 91%", "motion": "stretches Ga–O"}, {"frequency_cm-1": 708, "symmetry": "B1 (∥ a)", "relative_intensity": 8, "raman_active": true, "kinetic_energy": "O 92%", "motion": "stretches Ga–O"}, {"frequency_cm-1": 715, "symmetry": "A2", "relative_intensity": null, "raman_active": true, "kinetic_energy": "O 91%", "motion": "stretches Ga–O"}, {"frequency_cm-1": 715, "symmetry": "B2 (∥ b)", "relative_intensity": 0, "raman_active": true, "kinetic_energy": "O 99%", "motion": "stretches Ga–O"}]}, "structure": {"cell": {"a": 5.395, "b": 6.351, "c": 5.008}, "sites": [["Li", "4a", 0.0821, 0.1244, 0], ["Ga", "4a", 0.0827, 0.6261, -0.0043], ["O", "4a", 0.0699, 0.6133, 0.6259], ["O", "4a", 0.0912, 0.1375, 0.6052]], "relaxed_in": "r²SCAN", "starting_structure": "a measured one from the Crystallography Open Database"}, "ground_state": {"method": "r²SCAN", "program": "our DFT code", "energy_above_hull_meV_per_atom": 0, "magnetic_order": "none"}, "notes_on_the_results": {"notes": ["The Born charges, as means over directions and each element's atoms, are 1.02 for Li, 2.67 for Ga and −1.85 for O. A line's dipole needn't follow from the mean Born charges, since their principal values run from −2.41 to −1.44 for O.", "The remaining notes are on the crystal's structure and ground state.", "Only estimates put some other structures of this formula higher, so one may still be lower. They rest partly on a stored DFT result in ABINIT's r²SCAN, shifted by a fit to the scale of our DFT code's r²SCAN, and partly on a structure that a learned potential relaxed, and DFT didn't."]}, "run_times": {"this_property": ["Our DFT code, r²SCAN DFPT Γ-point phonons, permittivity and Born charges with their ground state (16 atoms, 54 k-points, further k-points of its own for the field's response): 2.0 min on 4 vCPUs (Intel Xeon Platinum 8259CL)."]}}